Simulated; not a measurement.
{"formula": "CdPo", "space_group": "F-43m", "property": "orbital make-up of the electronic states", "method": {"name": "r²SCAN+rVV10, with Löwdin's projections of the states", "program": "our DFT code", "known_error": "In our tests on 61 crystals, our DFT code and VASP agreed within 0.05 eV on a centre and 1 point on a share nine times in ten, but another choice of orbitals often changes a share by 10 to 60% of itself, and typically moves a centre by 0.1 eV, or by 0.3 for an early metal's d and 0.7 for a metal's p."}, "notes": ["Our DFT code projects the states on free atoms' orbitals, made orthogonal by Löwdin's method, and our own script averages over energy, so counts and shares are approximate.", "A shell's centre is the mean energy of the middle 80% of its filled states, over all its element's atoms, and its marks are the means around their 10% and 90% points. Its count includes its share of the bonds, so a formally empty shell has one too.", "In our tests against measurement (in arXiv:1505.05245 and arXiv:2007.11150), r²SCAN put the d states of Zn and Cd 1.6 to 3.2 eV too high.", "Energies are from the Fermi level, and states are counted down to −17 eV. A shell may have gaps between its marks, so its centre is a mean and needn't be a level. Weight in a distant band can pull a mark far out, and the centre too.", "Densities of states are of both spins, and are converged to about 5%, except beside narrow peaks and in dips. Those at the Fermi level are averaged over about 0.1 eV, so beside a steep edge they take in its tail.", "The rest of the states lies in shells that aren't named, such as most elements' outer s, or in no orbital, as between the atoms. Most metals' empty p shells aren't projected on, so their neighbours' counts and shares take in part of that weight.", "These states are calculated without spin–orbit coupling, which would split Po 6p.", "The remaining notes are on the crystal's structure and ground state.", "Nearly all the compounds of Po from which the hull is built are copies of like elements' compounds, so a missing competing phase is likelier than usual."], "caution": "Some of these results are doubtful; see the notes after them.", "structure": {"cell": {"a": 6.706}, "sites": [["Cd", "4a", 0, 0, 0], ["Po", "4c", 0.25, 0.25, 0.25]], "relaxed_in": "r²SCAN+rVV10", "starting_structure": "a measured one from the Crystallography Open Database"}, "values": {"filled_shells": {"Cd 4d": {"electrons_per_atom": 10.0, "centre_eV": -8.53, "lower_mark_eV": -8.7, "upper_mark_eV": -8.3}, "Po 6p": {"electrons_per_atom": 5.0, "centre_eV": -1.98, "lower_mark_eV": -4.2, "upper_mark_eV": -0.7}}, "states_at_the_fermi_level_per_eV_per_atom": 0.002, "mean_states_per_eV_per_atom_in_ranges_from_the_fermi_level": {"−1.5 to 0 eV": 0.73, "−0.3 to 0 eV": 0.18, "0 to 0.3 eV": 0.001, "0 to 1.5 eV": 0.013}, "shares_at_the_fermi_level_percent": {"Po 6p": 94, "Cd 4d": 4, "the rest": 3}, "states_at_the_fermi_level_per_eV_per_atom_of_its_element": {"Cd 4d": 0.0, "Po 6p": 0.005}}, "ground_state": {"method": "r²SCAN+rVV10", "program": "our DFT code", "energy_above_hull_meV_per_atom": 0, "magnetic_order": "none"}, "notes_on_the_results": {"notes": ["Averaged over about 0.1 eV, the curve that gives the ranges' means has 0.041 at its own Fermi level, so the figures at the Fermi level depend much on how the states are smeared and sampled.", "Within 1.5 eV of the Fermi level the density of states, per eV and atom and averaged over about 0.1 eV, is highest (1.12) at the lower end of that range. Unaveraged, it is under 0.002, as in a gap or a very light band, from about +0.03 to +0.48 eV.", "The remaining notes are on the crystal's structure and ground state.", "The ground state's bands, in r²SCAN+rVV10, touch or overlap only slightly, and that functional can close a real gap."]}, "run_times": {"this_property": ["Our DFT code, r²SCAN+rVV10 single point with density of states (2 atoms, 9×9×9 k-mesh, 17×17×17 k-mesh for the density of states): 10 s on 4 vCPUs (AMD EPYC)."]}}